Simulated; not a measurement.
{"formula": "Ca5MgS6", "space_group": "C2/m", "property": "refractive index and optical absorption", "method": {"name": "r²SCAN by independent particles, moved to HSE06's gap, without excitons, local fields, phonons or spin–orbit coupling", "program": "dft", "known_error": "In our tests on 54 crystals with direct gaps over 1.2 eV, it missed the refractive index measured below the gap by 3% on average, while Abbe numbers were about a quarter too high, and absorption near the edge was often only half the measured."}, "notes": ["The onsets share the error of HSE06's gap. In our tests on 150 semiconductors to which it gave 1 to 4 eV, HSE06 missed the measured gap by 0.3 eV on average, and was up to about 1 eV too narrow in ionic ones.", "Coordinates of k are in the reciprocal axes of the conventional cell.", "The remaining notes are on the crystal's structure and ground state.", "The gap in r²SCAN is typically 20 to 30% too narrow, by our tests."], "values": {"refractive_index_at_long_wavelengths": 2.14, "electronic_permittivity": 4.59, "refractive_index_at_589_nm": 2.22, "birefringence_at_long_wavelengths": 0.0, "birefringence_at_589_nm": 0.0, "abbe_number": 21, "onset_of_direct_absorption_at_1_per_μm_eV": 4.44, "onset_above_band_gap_eV": 0.9, "onset_of_direct_absorption_at_10_per_μm_eV": 4.56, "direct_absorption_at_589_nm_per_μm": 0, "efficiency_of_an_ideal_solar_cell_0.5_μm_thick_by_direct_absorption_percent": 0.0}, "structure": {"cell": {"a": 6.885, "b": 11.929, "c": 6.882, "beta": 109.48}, "sites": [["Ca", "2a", 0, 0, 0], ["Ca", "4g", 0, 0.3327, 0], ["Ca", "4h", 0, 0.1664, 0.5], ["Mg", "2d", 0, 0.5, 0.5], ["S", "4i", 0.2592, 0, 0.7421], ["S", "8j", 0.2426, 0.3387, 0.7439]], "relaxed_in": "r²SCAN", "starting_structure": "a calculated one from the Alexandria database"}, "ground_state": {"method": "r²SCAN", "program": "dft", "energy_above_hull_meV_per_atom": 24, "magnetic_order": "none"}, "notes_on_the_results": {"notes": ["Every transition is moved up by 0.65 eV, which makes the least direct gap 4.20 eV, as in HSE06. The band gap in HSE06 is 3.54 eV, and without phonons nothing is absorbed between the two.", "The transition across r²SCAN's least direct gap, at the zone-boundary point k = (0.5, 0.5, −0.5), is forbidden or nearly so: its Kane energy 2|p|²/m is under 0.01 eV. The first transition at that point whose mean Kane energy is 1 eV or more lies 0.27 eV higher.", "The polarisations' onsets lie close together: their spread, from where one reaches 1 per μm to where all do, is 0.03 eV.", "Up to 11 eV, the mean ε₂, smoothed, has a peak of 8.3 at 7.4 eV."]}, "run_times": {"this_property": ["HSE06 single point (12 atoms, 36 k-points): 12 s on 16 vCPUs (Intel Xeon).", "r²SCAN single point with independent-particle optics, 2 runs (12 atoms, 4×4×4 k-mesh): 21 s (1 k-point for the optics, 52 empty bands) and 13 min (76 empty bands) on 4 vCPUs (AMD EPYC).", "Together these used 55 vCPU-minutes."]}}